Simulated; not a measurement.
{"formula": "Ni5B3", "space_group": "I4/mcm", "property": "Bader charges", "method": {"name": "r²SCAN, with Bader's analysis of the density", "program": "our DFT code", "known_error": "In our tests on over 100 crystals, our DFT code's and VASP's mean charges of an element differed by 0.01 e in the median, and by about 0.3 e at most, in perchlorates, where our DFT code's match a calculation with all the electrons."}, "notes": ["Sites are numbered by element in the order of the structure's list, and are given only where an element's atoms differ by 0.05 e or more.", "A Bader charge is not an oxidation state: in a salt it's usually smaller, and in an alloy it also counts how the atoms share the space.", "Our own script averages the atoms' charges, and gives any maximum of the density on a bond between two like atoms of a non-metal or metalloid to those atoms.", "Electrons between the atoms, as in an electride, count as an atom's unless the density has a maximum there."], "structure": {"cell": {"a": 5.155, "c": 10.156}, "sites": [["Ni", "4c", 0, 0, 0], ["Ni", "16l", 0.1726, 0.6726, 0.147], ["B", "4a", 0, 0, 0.25], ["B", "8h", 0.3775, 0.8775, 0]], "relaxed_in": "r²SCAN", "starting_structure": "a calculated one, made by putting other elements into a structure from the Materials Project or the Crystallography Open Database and relaxing it with the learned potential PET-OMat"}, "values": {"mean_charges_e": {"Ni": 0.16, "B": -0.26}, "charges_of_unlike_sites_e": {"Ni1": 0.05, "Ni2": 0.18, "B1": -0.32, "B2": -0.23}, "mean_basin_volumes_Å3": {"Ni": 9.2, "B": 7.1}}, "ground_state": {"method": "r²SCAN", "program": "our DFT code", "energy_above_hull_meV_per_atom": 38, "magnetic_order": "none"}, "run_times": {"this_property": ["Our DFT code, r²SCAN single point with Bader charges (16 atoms, 800 k-points): 58 s on 4 vCPUs (AMD EPYC)."]}}